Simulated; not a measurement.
{"material": "amorphous SiO₂/largely crystalline HfO₂ with an oxide layer of 75% Al and 25% Eu", "family": "dipole layers between amorphous silica and largely crystalline hafnia", "design": {"dopant": "Eu", "codopant": "Al", "share": 75}, "added_cations_1e14_per_cm2": {"Al": 5.44, "Eu": 1.81}, "method": "Learned potentials made this structure. NEP89 quenched the two films, and PET-MAD relaxed them, and then, with every mass set to 25 u, melted the middle of the stack at 5000 K, held it at 3200 K for 4.5 ps, cooled it to 1400 K in 9 ps and then to 100 K, and relaxed it. r²SCAN in VASP at 420 eV (PAW, Γ point, dipole correction) then relaxed it for up to 12 steps, towards 0.12 eV/Å. Atoms tagged 0 stayed where the potentials put them, and those tagged 2 moved as one body. A threshold shift is the vacuum step of a blank, which is the same stack with a layer of HfO₂, less this stack's. The learned potential is poor for open 4f shells, so it melted Y in place of Eu, and only the DFT relaxation tells the two apart. There Eu is trivalent, with its 4f electrons held in the core, so their levels are left out of the gap. Our DFT code has no PAW file of Eu, Gd or Yb with 4f in the core, so VASP calculated these cells. The undoped ones are our DFT code's.", "check_against_measurements": {"summary": "This method missed its check against measured shifts twice. At first, against the stack with no layer, only three of La, Al, Y, Mg and Sc had the right sign, where four were asked. The blank was brought in after that, and Ti, Ta, Sr and three lanthanides were tried, the last with Y standing in for them in the melt. Differences between layers were then 0.32 V off (root mean square), where 0.25 was allowed and predicting no change gives 0.44. Against the blank, ten of the 11 shifts were too negative, and two of the three measured as positive weren't reproduced. The most negative shift was about twice the largest reported for it, and for the four new elements with negative measured shifts, differences were no better than predicting none. So the check supports a large change's direction, and not its size. Most measured doses are unknown, and two values are inferred from abstracts. The other elements, and the gap, thickness and energy, are unchecked.", "properties": {"threshold shift": {"bar": "missed, with differences between layers 0.32 V off, where 0.25 was allowed and predicting no change gives 0.44, and two of three measured positive shifts not reproduced", "least_change_taken_as_resolved": "0.75 V"}}}, "limits": "There is no silicon channel, gate metal or fixed charge, and the layer was put at the interface by hand. The potentials have no explicit long-range electrostatics. PET-MAD's energies favour large dipoles more than r²SCAN's do, so it probably exaggerates differences between layers. The slab's free faces can set its gap. The melt's height is fixed by an assumed volume for each oxide, which the added thickness mostly repeats.", "zero_of_the_shifts": "The blank only adds HfO₂ to HfO₂, which should shift nothing, yet its vacuum step lies 0.26 ± 0.05 V from that of the stack with no layer, for an unknown cause. So the zero of these shifts is unsure by about that much, and those from the blank were mostly more negative than the measured ones.", "cells": 125, "threshold_shift_V": {"mean": 0.061, "standard_error": 0.088}, "added_thickness_angstrom": {"mean": 2.113, "standard_error": 0.023}, "slab_gap_r2SCAN_plus_HSE06_opening_eV": {"mean": 4.876, "standard_error": 0.077}, "energy_per_cation_from_crystalline_oxide_eV": {"mean": 0.254, "standard_error": 0.031}, "single_cells_shifts_V": [1.43, -1.31, 0.1, -2.84, -0.07, -0.47, -1.21, 0.34, -0.38, 0.21, -0.05, -0.96, 0.64, -0.6, 3.61, -0.14, 0.97, -0.28, 0.62, -1.37, 0.35, 0.65, 0.37, 0.21, 0.89, 0.68, -0.25, 0.15, 0.6, -0.56, -0.23, 0.38, -0.54, 0.18, 1.72, 0.25, 0.14, -0.13, 0.02, -1.72, 1.9, -0.03, -0.52, -1.06, -0.32, 0.74, -1.76, 1.66, 1.33, 0.83, 2.05, 0.88, 0.68, 1.1, 1.28, 2.13, -0.43, 0.43, -0.42, 0.1, -0.51, -1.11, -0.55, -0.92, -0.72, -0.17, 0.16, -0.34, -0.2, 0.13, 1.97, 0.95, 1.49, -0.56, -0.04, -0.68, 0.42, -0.56, -0.31, -1.75, -0.22, 1.09, -0.7, -1.49, 1.02, 0.78, -0.63, -0.33, 1.13, -0.73, 0.67, -0.92, 2.27, -0.43, 0.57, -0.25, -1.28, -1.37, -1.01, 0.22, 0.67, 0.76, -0.11, -0.31, 1.06, -1.58, 0.61, -0.1, -0.19, -1.11, -0.0, -0.43, 1.65, -0.15, -0.58, -1.62, 0.55, 0.25, -0.51, 1.88, 0.7, -0.35, -0.3, 0.09, -0.35], "report": "Means over 125 cells, each ± its standard error. Learned potentials melted, quenched and relaxed them, and r²SCAN relaxed their middles further.\nLeft out: 3 because the gap was under 0.2 eV.\nThreshold shift from the blank: +0.06 ± 0.09 V. Single cells scatter by 0.98 V, with quartiles of −0.52, −0.05 and +0.67 V.\nThat is a dipole of +0.02 ± 0.03 D for each added cation, counted positive where the hafnia's side is positive.\nFrom the stack with no layer, the shift would be +0.33 ± 0.09 V. The check against measurements didn't settle which zero is better.\nFormal ionic charges on the same atoms, with no electronic screening, would give +0.19 ± 0.26 V from the blank.\nMeasured with Al alone, in other stacks: +40 mV for each 10¹⁴/cm² (Suarez-Segovia et al., IEEE Electron Device Letters), and +0.12 V for 0.56 nm of its oxide (Zheng et al., IEEE Transactions on Electron Devices, 2022).\nNo measured shift was compared for Eu.\nAl: effective coordination number 4.1, with Al–O bonds of 1.79 Å. Of its oxygens, 39% also bind Si and 58% Hf. Its depths have a standard deviation of 1.9 Å.\nEu: effective coordination number 5.2, with Eu–O bonds of 2.31 Å. Of its oxygens, 40% also bind Si and 58% Hf. Its depths have a standard deviation of 1.8 Å.\nAgainst the stack with no layer, Si–O–Si bridges change by −2.1 ± 0.2 a cell, and oxygens on just one Si by +4.2 ± 0.4. Against the blank, whose HfO₂ itself opens about two bridges, they change by −0.0 ± 0.2 and +0.1 ± 0.3.\nThickness added to the stack with no layer: +2.11 ± 0.02 Å. The melt was held 2.14 Å taller, by an assumed 29.6 Å³ for each added cation with its oxygen, so this thickness mostly repeats an input.\nGap of the whole slab: 4.88 ± 0.08 eV, against 5.10 in the blank. It is r²SCAN's mean of 3.82 eV, plus the 1.05 eV that HSE06 adds in 4 of the cells.\nIn r²SCAN the highest filled state lies 94% on O, with 24% in the two unmelted outer layers. In r²SCAN the lowest empty state lies 76% on Hf, 19% on O, with 72% in the two unmelted outer layers. A state's shares are of its weight inside VASP's PAW spheres, and another division would give other shares.\nEnergy to take in a cation from Al₂O₃ (space group 167, relaxed in r²SCAN in VASP) and Eu₂O₃ (space group 206, relaxed in r²SCAN in VASP): +0.25 ± 0.03 eV. It includes what the fast quench leaves in the glass.\nThe learned potential is poor for open 4f shells, so it melted Y in place of Eu, and only the DFT relaxation tells the two apart. The undoped ones are our DFT code's.\nr²SCAN's root mean square force on the melted atoms was 0.31 eV/Å before it relaxed them. The largest force left in a cell has a median of 0.11 eV/Å, and is at most 2.10.", "run_times": ["melt and quench of 2 cells with the learned potential PET-MAD, 64 runs (164 atoms): 3,118 to 6,490 s each on 4 vCPUs (AMD EPYC).", "r²SCAN relaxation in VASP, 128 runs (164 atoms): 824 to 10,440 s each on 16 vCPUs (AMD EPYC, Intel Xeon).", "HSE06 single point in VASP, 4 runs (164 atoms): 1,146 to 2,116 s each on 16 vCPUs (AMD EPYC)."]}